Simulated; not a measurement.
{"formula": "Y2Mg3Ag4", "space_group": "P-3m1", "property": "plasma frequency and Fermi velocity", "method": {"name": "r²SCAN", "program": "The DFT code and BoltzTraP2 26.3.1", "known_error": "In our tests on 28 metals, its plasma frequencies missed the measured ones by 13% in the median and were mostly too high, most of all in the magnets Fe and FeSn, at 1.7 and 2.6 times the measured."}, "notes": ["BoltzTraP2 interpolated the bands from 2489 irreducible k-points. The sums over the Fermi surface are at 300 K, without spin–orbit coupling. The plasma frequency is Drude's, unscreened. All electrons are taken to have one mean free path λ, which isn't calculated. Correlations that make electrons heavier are left out."], "values": {"plasma_frequency_eV": 4.56, "rms_fermi_velocity_1e5_m_per_s": 5.26, "resistivity_times_mean_free_path_1e-16_ohm_m2": 13.7, "lowest_plasma_frequency_eV": 4.48, "highest_plasma_frequency_eV": 4.6, "resistivity_times_mean_free_path_along_best_axis_1e-16_ohm_m2": 13.6, "resistivity_times_mean_free_path_along_worst_axis_1e-16_ohm_m2": 14.0}, "structure": {"cell": {"a": 4.871, "c": 9.362}, "sites": [["Y", "2d", "1/3", "2/3", 0.2177], ["Mg", "1a", 0, 0, 0], ["Mg", "2d", "1/3", "2/3", 0.5783], ["Ag", "2c", 0, 0, 0.3546], ["Ag", "2d", "1/3", "2/3", 0.9015]], "relaxed_in": "r²SCAN", "starting_structure": "a calculated one from the Alexandria database"}, "ground_state": {"method": "r²SCAN", "program": "dft", "energy_above_hull_meV_per_atom": 36, "magnetic_order": "none"}, "notes_on_the_results": {"notes": ["The plasma frequency is 4.60 eV in the ab plane and 4.48 along c, with a root mean square of 4.56. On their own k-mesh, these sums have 0.61 states per eV and atom at the Fermi level.", "The resistivity times λ is 13.6 × 10⁻¹⁶ Ω m² in the ab plane and 14.0 along c, with a harmonic mean of 13.7."]}, "run_times": {"this_property": ["r²SCAN single point with band energies (9 atoms, 288 k-points, bands at 54 k-points): 15 s on 4 vCPUs (AMD EPYC).", "r²SCAN single point with band energies, 9 runs (9 atoms, 288 k-points): from 8 s (bands at 136 k-points) to 33 s (bands at 1,245 k-points) on 16 vCPUs (AMD EPYC), summing to 2.7 min.", "BoltzTraP2, band interpolation and Boltzmann transport, 5 runs (9 atoms, 6 bands): from 5 s (136 irreducible k-points) to 45 s (2,489 irreducible k-points) on 4 vCPUs (AMD EPYC), summing to 72 s.", "Together these used 50 vCPU-minutes."]}}